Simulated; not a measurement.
{"formula": "AgC2N2H4S", "space_group": "P-1", "property": "band gap", "method": {"name": "HSE06, without phonons or spin–orbit coupling, but for the values that name the coupling", "program": "dft"}, "notes": ["Coordinates of k are in the reciprocal axes of the conventional cell."], "caution": "The crystal's structure or ground state is in some doubt; see the notes after the results.", "structure": {"cell": {"a": 5.885, "b": 6.172, "c": 7.075, "alpha": 65.88, "beta": 78.5, "gamma": 83.37}, "sites": [["Ag", "2i", 0.0638, 0.2231, 0.1071], ["C", "2i", 0.3815, 0.0128, 0.5626], ["C", "2i", 0.3901, 0.7207, 0.1207], ["N", "2i", 0.2638, 0.7861, 0.6732], ["N", "2i", 0.4197, 0.2763, 0.9702], ["H", "2i", 0.2324, 0.7261, 0.5663], ["H", "2i", 0.2702, 0.1403, 0.4569], ["H", "2i", 0.3692, 0.6609, 0.7639], ["H", "2i", 0.4001, 0.0816, 0.6785], ["S", "2i", 0.1247, 0.7085, 0.2472]], "relaxed_in": "r²SCAN+rVV10", "starting_structure": "a measured one from the Crystallography Open Database"}, "values": {"band_gap_eV": 4.31, "gap_type": "indirect", "valence_top_at": "zone-boundary point k = (0.5, 0.5, 0)", "conduction_bottom_at": "zone-boundary point k = (0, 0.5, 0)", "least_direct_gap_eV": 4.42, "least_direct_gap_at": "zone-boundary point k = (0, 0.5, 0)", "band_gap_with_spin_orbit_eV": 4.31}, "ground_state": {"method": "r²SCAN+rVV10", "program": "dft", "energy_above_hull_meV_per_atom": 173, "band_gap_eV": 3.37, "magnetic_order": "none"}, "notes_on_the_results": {"notes": ["Spin–orbit coupling doesn't change the gap in r²SCAN on this structure, and so is taken not to change HSE06's.", "The remaining notes are on the crystal's structure and ground state.", "Its volume ends 6% smaller than in the measured structure from which it began.", "The crystal's strongest bonds, judged by their lengths, formed layers before its relaxation, and now form a three-dimensional network."], "on_the_method": {"known_error": "In our tests on crystals other than halides to which it gave 4 to 6 eV, HSE06 missed 14 measured band gaps by 0.4 eV on average, nearly always too narrow, and 28 edges of absorption by as much, either way."}}, "run_times": {"this_property": ["HSE06 single point with band energies (20 atoms, 36 k-points, bands at 9 k-points): 19 s on 16 vCPUs (AMD EPYC).", "r²SCAN single point (20 atoms, 48 k-points): 13 s on 4 vCPUs (AMD EPYC).", "r²SCAN single point (20 atoms, 180 k-points): 11 s on 16 vCPUs (AMD EPYC).", "r²SCAN single point with band energies, 3 runs (20 atoms, 48 k-points): from 6 s (bands at 60 k-points) to 11 s (bands at 186 k-points) on 16 vCPUs (AMD EPYC), summing to 23 s.", "r²SCAN+SOC single point with band energies (20 atoms, 48 k-points, with a search for the band edges over many further k-points): 15 s on 16 vCPUs (AMD EPYC).", "Together these used 19 vCPU-minutes.", "Of these, the runs added for a study of the band edges with spin–orbit coupling (methods run: r²SCAN, r²SCAN+SOC) used 14 vCPU-minutes.", "A calculation may also rest on runs that weren't added for it."]}}